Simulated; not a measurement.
{"formula": "Y3Rh2Ag", "space_group": "P4/mmm", "property": "optical response and colour of a metal", "method": {"name": "r²SCAN", "program": "dft", "known_error": "In our tests on 21 metals, its reflectance near 633 nm missed the measured one by 4 percentage points in the median, but by 19 to 28 in copper, TiN and AuAl₂, and in an earlier test by 38 in VN."}, "notes": ["The spectrum is that of independent particles, without local fields or spin–orbit coupling. The free electrons' damping isn't calculated, but taken as 0.1 eV. The transitions between bands are smeared by 0.1 eV, and their lifetimes, which would smooth peaks and dips, are left out.", "A reflectance is a flat surface's at normal incidence, and the colour is that of its mirror reflection in daylight. They and ε are means over polarisations. The film is free-standing and has that mean ε, and the sunlight is AM1.5G. The sphere is far smaller than the wavelength, and a value for a range is a mean over photon energy.", "The lowest plasmon is taken as the first energy at which ε₁ rises through zero with an ε₂ under 2, or under 5 if that zero is sharp. The strongest peak of energy loss can lie far higher. Over 8 eV ε₁ often grazes zero, so the plasmon can be many eV wide, and another zero could have counted. Its energy hasn't been tested against measurement."], "values": {"unscreened_plasma_energy_of_free_electrons_eV": 5.01, "least_unscreened_plasma_energy_over_polarisations_eV": 4.71, "polarisation_of_plasmon_and_onset": "none, as they are those of the mean ε", "lowest_plasmon_eV": 11.33, "interband_onset_eV": null, "reflectance_percent": {"450 nm": 36, "550 nm": 44, "633 nm": 55, "650 nm": 57}, "permittivity_at_633_nm": {"ε1": -5.5, "ε2": 9.7}, "interband_ε2": {"0.5 eV": 53, "0.75 eV": 33, "1 eV": 25, "1.25 eV": 18, "1.5 eV": 13, "2 eV": 9.0, "3 eV": 8.7, "5 eV": 9.4}, "plasmonic_quality_−ε1/ε2_at_633_nm": 0.57, "colour_CIELAB": {"L*": 73, "a*": 7, "b*": 11, "C*": 13}, "sunlight_absorbed_by_an_opaque_piece_percent": 40, "daylight_through_a_10_nm_film_percent": 47, "width_of_hyperbolic_range_eV": 0.0, "absorption_of_a_small_sphere_in_water_um2_per_um3": {"400 to 700 nm": 25, "700 to 1350 nm": 7.0}, "mean_interband_ε2_from_800_to_2500_nm": 26}, "structure": {"cell": {"a": 3.438, "c": 10.781}, "sites": [["Y", "1a", 0, 0, 0], ["Y", "2g", 0, 0, 0.315], ["Rh", "2h", 0.5, 0.5, 0.1612], ["Ag", "1d", 0.5, 0.5, 0.5]], "relaxed_in": "r²SCAN", "starting_structure": "a calculated one from the Open Quantum Materials Database"}, "ground_state": {"method": "r²SCAN", "program": "dft", "energy_above_hull_meV_per_atom": 0, "magnetic_order": "none"}, "notes_on_the_results": {"notes": ["The free electrons' plasma energy is 5.01 eV (5.1 across c and 4.7 along c). The mean ε₁ first rises through zero at 2.40 eV, but with an ε₂ of 7.1 that is too damped to count as a plasmon. The lowest zero that is sharp, or has little loss, is the plasmon at 11.33 eV.", "Up to 8 eV, the mean ε₂ of the transitions between bands has a local peak of 11 at 4.4 eV. It is already over 1 at 0.3 eV, the lowest energy that is looked at, so no onset is given. A clear window, in which it stays under 1 just above the plasmon, is looked for only where the plasmon lies under 5 eV.", "At 633 nm, by axis, ε is −3.5 + 8.2i across c and −9.6 + 13i along c. Depending on the polarisation, it reflects 50% across c and 65% along c, a contrast of 15 points.", "The absorption of a small sphere of it in water has no strong, clear peak between 0.5 and 5 eV. The sphere's plasmon needs ε₁ near −3.5 and a small ε₂.", "From 2.27 eV to 2.69 eV, ε₁ is negative for one polarisation and positive for another, and that is the widest of several such stretches. But to count as hyperbolic it has to be larger in size than ε₂ in both, and no such range is 0.05 eV wide. Within that stretch it comes nearest at 2.50 eV, where ε is 2.3 + 8.1i across c and −1.8 + 6.3i along c."]}, "run_times": {"this_property": ["r²SCAN single point with independent-particle optics (6 atoms, 486 k-points, 108 bands, k·p interpolation between the k-points): 62 s on 4 vCPUs (AMD EPYC)."]}}